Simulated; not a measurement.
{"formula": "Na2MgGeO4", "space_group": "Pc", "property": "phonon spectrum", "method": {"name": "harmonic phonons by finite displacements in r²SCAN", "program": "The DFT code for the forces and phonopy 4.13 for the interpolation, with our own scripts for the force constants and sums", "known_error": "In our tests of r²SCAN on insulators without moments, the highest optical frequency at Γ, without any longitudinal shift, was typically 1.3% from the measured one (91 crystals) and the entropy at 298 K 1.2% (62), with nine in ten within about 6 and 4%, but one soft polar mode was 30% too low."}, "notes": ["The force constants are from frozen waves at 8 distinct wavevectors, on a superlattice that is at least 10 Å across.", "The LO–TO splitting is from Born charges and ε∞ found by perturbation theory with r²SCAN.", "The optical frequencies at Γ are without the shift of the longitudinal modes.", "The sums over the modes are given whether or not the crystal survives to each temperature, and leave out anharmonicity and thermal expansion.", "An instability between the calculated wavevectors could be missed, as could a weak one to a uniform strain.", "The Debye temperature is that of a Debye spectrum with the same mean frequency, and can lie far from the usual one, which rests on the sound waves.", "The dispersion's lines are in the reciprocal axes of the conventional cell, and run from Γ up to the wave that doubles the primitive cell. A point with * is interpolated, which is least sure for the lowest branches, and can make a real mode imaginary. At ζ = 0 the longitudinal modes have their shift for that direction.", "Wavevectors q are in the reciprocal axes of the conventional cell.", "The remaining notes are on the crystal's structure and ground state.", "The gap in r²SCAN is typically 20 to 30% too narrow, by our tests."], "structure": {"cell": {"a": 5.33, "b": 5.625, "c": 8.89, "beta": 126.78}, "sites": [["Na", "2a", 0, 0.1731, 0], ["Na", "2a", 0.2534, 0.3204, 0.7554], ["Mg", "2a", 0.7367, 0.3165, 0.2499], ["Ge", "2a", 0.4853, 0.1833, 0.5027], ["O", "2a", 0.1305, 0.2072, 0.4749], ["O", "2a", 0.4243, 0.2938, 0.2982], ["O", "2a", 0.5942, 0.1187, 0.031], ["O", "2a", 0.7715, 0.3477, 0.704]], "relaxed_in": "r²SCAN", "starting_structure": "a calculated one from the Materials Cloud three-dimensional crystals database, as copied in the data set Massive Atomic Diversity"}, "values": {"has_imaginary_modes": false, "highest_frequency_cm-1": 817, "optical_frequencies_at_gamma_cm-1": [110, 122, 125, 152, 152, 164, 181, 185, 194, 203, 205, 213, 217, 220, 236, 245, 246, 254, 275, 295, 305, 317, 320, 333, 336, 350, 357, 380, 383, 404, 426, 456, 475, 490, 510, 513, 536, 718, 728, 729, 738, 742, 766, 772, 789], "highest_longitudinal_frequency_at_gamma_cm-1": 817, "frequencies_at_zone_boundary_cm-1": {"q = (1/2, 0, 0)": [73, 77, 87, 95, 113, 118, 141, 142, 155, 158, 176, 180, 182, 191, 223, 229, 235, 247, 250, 253, 267, 268, 274, 280, 310, 320, 334, 340, 359, 362, 375, 383, 421, 429, 486, 490, 493, 512, 537, 556, 720, 723, 733, 742, 772, 783, 790, 792], "q = (0, 1/2, 0)": [78, 80, 83, 91, 104, 122, 132, 149, 158, 175, 181, 194, 195, 201, 208, 219, 226, 229, 247, 257, 257, 270, 295, 303, 310, 322, 329, 343, 351, 357, 381, 404, 412, 426, 474, 479, 506, 521, 521, 535, 723, 729, 738, 741, 761, 781, 790, 801], "q = (1/2, 0, 1/2)": [79, 79, 90, 90, 107, 107, 116, 116, 154, 154, 173, 173, 200, 200, 213, 213, 232, 232, 253, 253, 267, 267, 298, 298, 329, 329, 332, 332, 354, 354, 386, 386, 430, 430, 489, 489, 506, 506, 537, 537, 724, 724, 735, 735, 774, 774, 795, 795], "q = (0, 1/2, 1/2)": [79, 79, 94, 94, 130, 130, 149, 149, 172, 172, 187, 187, 199, 199, 218, 218, 233, 233, 251, 251, 270, 270, 276, 276, 308, 308, 343, 343, 351, 351, 382, 382, 418, 418, 486, 486, 493, 493, 545, 545, 724, 724, 739, 739, 777, 777, 791, 791], "q = (0, 0, 1/2)": [86, 86, 87, 87, 126, 126, 154, 154, 173, 173, 196, 196, 200, 200, 214, 214, 235, 235, 245, 245, 253, 253, 295, 295, 309, 309, 332, 332, 372, 372, 387, 387, 409, 409, 467, 467, 495, 495, 556, 556, 723, 723, 739, 739, 771, 771, 798, 798], "q = (1/2, 1/2, 1/2)": [88, 88, 95, 95, 133, 133, 143, 143, 148, 148, 158, 158, 189, 189, 198, 198, 211, 211, 257, 257, 265, 265, 280, 280, 314, 314, 336, 336, 366, 366, 389, 389, 462, 462, 478, 478, 515, 515, 528, 528, 728, 728, 735, 735, 780, 780, 792, 792], "q = (1/2, 1/2, 0)": [93, 97, 106, 110, 124, 137, 138, 146, 154, 154, 165, 173, 183, 189, 191, 194, 220, 226, 250, 262, 262, 264, 283, 303, 309, 315, 319, 331, 361, 369, 372, 388, 452, 462, 462, 466, 521, 524, 532, 547, 726, 735, 735, 738, 773, 780, 790, 793]}, "dispersion_cm-1": {"(ζ, 0, 0)": {"ζ = 0": [0, 0, 0, 110, 122, 125, 152, 152, 164, 181, 185, 198, 203, 211, 213, 220, 222, 238, 245, 249, 254, 276, 295, 305, 317, 323, 336, 350, 354, 357, 383, 384, 406, 426, 456, 488, 493, 510, 536, 544, 721, 729, 734, 742, 766, 771, 789, 808], "ζ = 1/4*": [60, 61, 98, 108, 117, 118, 132, 137, 151, 162, 175, 181, 198, 202, 216, 223, 231, 236, 251, 257, 265, 276, 285, 297, 312, 318, 332, 343, 353, 362, 377, 390, 413, 439, 459, 490, 499, 501, 543, 551, 722, 724, 737, 738, 773, 774, 790, 801], "ζ = 1/2": [73, 77, 87, 95, 113, 118, 141, 142, 155, 158, 176, 180, 182, 191, 223, 229, 235, 247, 250, 253, 267, 268, 274, 280, 310, 320, 334, 340, 359, 362, 375, 383, 421, 429, 486, 490, 493, 512, 537, 556, 720, 723, 733, 742, 772, 783, 790, 792]}, "(0, ζ, 0)": {"ζ = 0": [0, 0, 0, 110, 122, 125, 152, 152, 164, 181, 186, 194, 203, 205, 217, 219, 224, 236, 246, 247, 254, 275, 298, 305, 321, 323, 333, 336, 350, 358, 380, 404, 416, 429, 475, 483, 490, 513, 516, 542, 718, 728, 738, 742, 763, 772, 782, 817], "ζ = 1/4*": [43, 53, 77, 112, 119, 132, 138, 146, 155, 167, 173, 186, 196, 199, 214, 217, 235, 240, 249, 250, 268, 275, 291, 302, 317, 321, 331, 340, 349, 353, 387, 403, 413, 426, 473, 484, 494, 516, 521, 539, 721, 728, 738, 741, 762, 777, 783, 811], "ζ = 1/2": [78, 80, 83, 91, 104, 122, 132, 149, 158, 175, 181, 194, 195, 201, 208, 219, 226, 229, 247, 257, 257, 270, 295, 303, 310, 322, 329, 343, 351, 357, 381, 404, 412, 426, 474, 479, 506, 521, 521, 535, 723, 729, 738, 741, 761, 781, 790, 801]}, "(0, 0, ζ)": {"ζ = 0": [0, 0, 0, 110, 122, 125, 152, 152, 164, 181, 185, 194, 203, 205, 213, 217, 220, 243, 245, 254, 254, 278, 295, 305, 317, 321, 334, 349, 350, 357, 381, 383, 404, 426, 456, 475, 492, 510, 536, 564, 720, 729, 736, 742, 766, 769, 789, 807], "ζ = 1/4*": [43, 45, 70, 117, 120, 132, 139, 158, 164, 181, 185, 194, 198, 208, 211, 226, 226, 233, 247, 249, 255, 264, 292, 304, 313, 315, 328, 344, 359, 365, 384, 387, 404, 420, 460, 473, 492, 502, 545, 562, 720, 727, 737, 741, 768, 770, 791, 805], "ζ = 1/2": [86, 86, 87, 87, 126, 126, 154, 154, 173, 173, 196, 196, 200, 200, 214, 214, 235, 235, 245, 245, 253, 253, 295, 295, 309, 309, 332, 332, 372, 372, 387, 387, 409, 409, 467, 467, 495, 495, 556, 556, 723, 723, 739, 739, 771, 771, 798, 798]}}, "density_of_states": {"bin_width_cm-1": 50, "percent_of_modes": [0, 6, 10, 11, 11, 10, 9, 8, 4, 6, 6, 1, 0, 0, 8, 8, 1]}, "mean_frequency_cm-1": 358, "mean_frequency_by_element_cm-1": {"Na": 206, "Mg": 366, "Ge": 297, "O": 448}, "debye_temperature_of_the_mean_frequency_K": 687, "widest_gap_cm-1": 154, "branch_groups": [{"branches": 40, "range_cm-1": [0, 564], "kinetic_energy_percent": {"O": 43, "Na": 30, "Mg": 15, "Ge": 13}}, {"branches": 4, "range_cm-1": [718, 744], "kinetic_energy_percent": {"O": 84, "Ge": 15}}, {"branches": 4, "range_cm-1": [761, 817], "kinetic_energy_percent": {"O": 89}}], "zero_point_energy_meV_per_atom": 66.6, "vibrational_free_energy_meV_per_atom": {"50 K": 66, "100 K": 65, "200 K": 56, "298 K": 39, "600 K": -48, "1000 K": -219}, "vibrational_entropy_J_per_K_mol_atoms": {"50 K": 1.2, "100 K": 4.8, "200 K": 12.9, "298 K": 19.8, "600 K": 34.7, "1000 K": 46.8}, "isochoric_heat_capacity_J_per_K_mol_atoms": {"50 K": 2.8, "100 K": 8.1, "200 K": 15.4, "298 K": 19.1, "600 K": 23.1, "1000 K": 24.2}, "isochoric_specific_heat_at_298_K_J_per_g_K": 0.738, "mean_on_site_force_constant_N_per_m": {"Na": 65, "Mg": 225, "Ge": 600, "O": 238}, "rms_displacement_along_one_axis_at_298_K_Å": {"Na": 0.115, "Mg": 0.086, "Ge": 0.077, "O": 0.1}, "rms_displacement_along_one_axis_at_0_K_Å": {"Na": 0.065, "Mg": 0.051, "Ge": 0.037, "O": 0.06}, "rms_displacement_by_axis_at_298_K_Å": {"Na": {"a": 0.124, "b": 0.116, "c": 0.112}, "Mg": {"a": 0.09, "b": 0.085, "c": 0.086}, "Ge": {"a": 0.079, "b": 0.076, "c": 0.077}, "O": {"a": 0.104, "b": 0.102, "c": 0.098}}}, "ground_state": {"method": "r²SCAN", "program": "dft", "energy_above_hull_meV_per_atom": 0, "magnetic_order": "none"}, "notes_on_the_results": {"notes": ["The zone's boundary is listed only where a wave doubles the cell. The softest mode there has 46% of its kinetic energy on O and 43% on Na."]}, "run_times": {"this_property": ["r²SCAN single point, 49 runs (16 atoms, 64 k-points): 15 to 24 s each on 4 vCPUs (AMD EPYC), summing to 15 min.", "r²SCAN single point, 168 runs (32 atoms, 32 k-points): 7 to 16 s each on 16 vCPUs (AMD EPYC), summing to 32 min.", "r²SCAN DFPT permittivity and Born charges with their ground state (16 atoms, 48 k-points, further k-points of its own for the field's response): 17 s on 16 vCPUs (AMD EPYC).", "phonopy, phonon spectrum and thermal properties from given force constants (16 atoms): 4 s on 4 vCPUs (AMD EPYC).", "phonopy, phonon density of states from given force constants (16 atoms): 3 s on 4 vCPUs (AMD EPYC).", "phonopy, phonon dispersion from given force constants (16 atoms): 2 s on 4 vCPUs (AMD EPYC).", "Together these used 9.5 vCPU-hours."]}}